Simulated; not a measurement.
{"formula": "RbBr", "space_group": "Fm-3m", "property": "the electronic and static permittivities, Born charges and optical vibrations at Γ", "method": {"name": "the dielectric response, starting from the crystal as relaxed in r²SCAN+D3", "program": "our DFT code", "run_in": "r²SCAN+D3", "as_run": ["Our DFT code calculated the response to a field and the vibrations at Γ by perturbation theory in r²SCAN+D3, for the relaxed crystal."], "by_quantity": ["birefringence: r²SCAN+D3, of the electrons alone, at long wavelengths; in size", "refractive index: r²SCAN+D3, of the electrons alone, at long wavelengths"], "in_general": "Perturbation theory gives the electronic permittivity and, except in most magnets, the Born charges. Where it can't take the ground state's functional, another stands in. Harmonic vibrations give the ions' part. Against measurements, r²SCAN's electronic permittivity was typically 5% off (HSE06's 2%), at worst 31% high or 66% low, and the top frequency 3%. Across 120 crystals, r²SCAN's static permittivity was typically 4% off below 20, and 21% above. Our DFT code gives the electrons' response and force constants. A repeat uses VASP. Our own scripts take slopes where runs give only forces or Berry phases, impose symmetry and sum rules, find the modes, and apply Gonze and Lee's formulas."}, "notes": ["Our DFT code calculated the response to a field and the vibrations at Γ by perturbation theory in r²SCAN+D3, for the relaxed crystal."], "structure": {"cell": {"a": 6.865}, "sites": [["Rb", "4a", 0, 0, 0], ["Br", "4b", 0.5, 0.5, 0.5]], "relaxed_in": "r²SCAN+D3", "starting_structure": "a measured one from the Crystallography Open Database"}, "values": {"electronic_permittivity": 2.44, "static_permittivity": 4.6, "refractive_index": 1.561, "birefringence": 0, "lowest_optical_vibration_at_Γ_in_cm⁻¹": 94, "highest_vibration_at_Γ_without_the_longitudinal_shift_in_cm⁻¹": 94, "highest_vibration_at_Γ_with_the_longitudinal_shift_in_cm⁻¹": 129}, "notes_on_the_results": {"notes": ["Electronic permittivity ε∞, with the ions held: 2.44. Well below the gap and above the vibrations, the mean gives a refractive index of 1.561.", "Born charges in e, as means over directions: Rb +1.13, Br −1.13.", "Static permittivity, with the ions free and the cell held: 4.60. The ions' part comes from the vibration at 94 cm⁻¹, whose kinetic energy is 52% Br and 48% Rb.", "Optical vibrations at Γ, without the longitudinal shift, in cm⁻¹: 94* (×3). Those marked * are infrared-active. With the field that a long polar wave brings, the highest frequency in any direction is 129 cm⁻¹."]}, "run_times": {"this_calculation": ["Our DFT code, r²SCAN+D3 DFPT Γ-point phonons, permittivity and Born charges with their ground state (2 atoms, 5×5×5 k-mesh, 6×6×6 k-mesh for the field's response in a reduced basis): 19 s on 4 vCPUs (Intel Xeon)."]}}